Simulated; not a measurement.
{"formula": "Lu2MnS4", "space_group": "Fd-3m", "property": "electronic permittivity and Born charges", "method": {"name": "HSE06 perturbation theory, with the ions held, on the structure from r²SCAN, in its magnetic order and averaged over that order's domains", "program": "dft", "known_error": "In our tests of HSE06 on 15 magnetic insulators, beside four in which it gave no value or didn't finish, the electronic permittivity was typically 6% from the measured one, and no crystal's mean error was much over 10%, except in two compounds of Eu, whose values were 20 and 51% too high."}, "notes": ["The indices and the reflectance, at normal incidence, hold well below the gap and above the vibrations, and the polarisability is by Clausius and Mossotti's relation.", "Tensors have x along a and y in the plane of a and b, and a Born tensor is that of the atom at its site's listed position, with a row for each direction of the field.", "The structure's stability wasn't tested in HSE06.", "The remaining notes are on the crystal's structure and ground state.", "r²SCAN can choose the wrong magnetic order, or give one to a crystal that really has none."], "caution": "Some of these results are doubtful; see the notes after them.", "values": {"electronic_permittivity": 5.3, "refractive_index": 2.3, "principal_refractive_indices": [2.301, 2.301, 2.301], "birefringence": 0.0, "reflectance_below_the_gap": 0.155, "electronic_polarisability_Å3_per_formula_unit": 22.7, "electronic_permittivity_tensor": [[5.3, 0, 0], [0, 5.3, 0], [0, 0, 5.3]], "born_charges_e": [{"site": "Lu", "mean": 3.54, "tensor": [[3.54, 0.41, 0.41], [0.41, 3.54, 0.41], [0.41, 0.41, 3.54]]}, {"site": "Mn", "mean": 2.4}, {"site": "S", "mean": -2.37, "tensor": [[-2.37, -0.19, -0.19], [-0.19, -2.37, -0.19], [-0.19, -0.19, -2.37]]}]}, "structure": {"origin_choice": 2, "cell": {"a": 10.899}, "sites": [["Lu", "16c", 0, 0, 0], ["Mn", "8b", 0.375, 0.375, 0.375], ["S", "32e", 0.2453, 0.2453, 0.2453]], "relaxed_in": "r²SCAN", "starting_structure": "a measured one from the Crystallography Open Database"}, "ground_state": {"method": "r²SCAN", "program": "dft", "energy_above_hull_meV_per_atom": 0, "magnetic_order": "antiferromagnetic"}, "notes_on_the_results": {"notes": ["Those differ slightly, which adds to the error of any difference between the runs, and can by itself fail a check.", "The field's k-mesh was a little too coarse. So HSE06's response is corrected by half of the change that PBEsol+U shows from that mesh to a converged one, since HSE06's electronic permittivity changed by about that share in our tests. Uncorrected, the mean electronic permittivity is 5.18.", "The remaining notes are on the crystal's structure and ground state.", "Without a U, the gap in r²SCAN of a compound with moments on an open d shell can be several times too narrow."]}, "run_times": {"this_property": ["HSE06 single point (28 atoms, 8 k-points, spin-polarised): 48 s on 16 vCPUs (AMD EPYC).", "HSE06 DFPT permittivity and Born charges with their ground state (28 atoms, 8 k-points, spin-polarised): 41 min on 32 vCPUs (AMD EPYC).", "PBEsol+U single point (28 atoms, 3×3×3 k-mesh, spin-polarised): 25 s on 4 vCPUs (AMD EPYC).", "PBEsol+U single point (28 atoms, 64 k-points, spin-polarised): 16 s on 16 vCPUs (AMD EPYC).", "PBEsol+U single point with band energies, 2 runs (28 atoms, 64 k-points, spin-polarised): 16 s (bands at 4 k-points) and 46 s (bands at 42 k-points) on 16 vCPUs (AMD EPYC).", "PBEsol+U DFPT permittivity and Born charges with their ground state (28 atoms, 8 k-points, spin-polarised): 5.4 min on 16 vCPUs (AMD EPYC).", "PBEsol+U DFPT permittivity and Born charges with their ground state (28 atoms, 36 k-points, further k-points of its own for the field's response, spin-polarised): 3.5 min on 16 vCPUs (AMD EPYC).", "Together these used 25 vCPU-hours."]}}